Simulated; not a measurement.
{"formula": "NiPt3B", "space_group": "C2/m", "property": "magnetic ground state among collinear orders", "method": {"name": "r²SCAN", "program": "dft", "known_error": "On metals of V to Ni other than oxides and halides in our tests, it told rightly whether a magnet has a net moment or is an antiferromagnet in 82 of 96, made strong magnets' net moments 14% too large on average, and gave moments to 13 of 22 that have no magnetic order. Its competing phases and elements may have used any of our builds. Put on one zero, their energies agreed within 0.13 meV per atom in nine of ten, but about one magnetic run in fifty ended in another state."}, "notes": ["The values leave out spin–orbit coupling."], "values": {"magnetic_order": "none", "kind_of_order_is_decided_in_this_method": true, "net_moment_μB_per_formula_unit": 0.0}, "structure": {"cell": {"a": 8.271, "b": 6.753, "c": 5.505, "beta": 122.51}, "sites": [["Ni", "4i", 0.0711, 0, 0.2594], ["Pt", "4i", 0.4772, 0, 0.7339], ["Pt", "8j", 0.2024, 0.2151, 0.7227], ["B", "4i", 0.2125, 0, 0.0382]], "relaxed_in": "r²SCAN", "starting_structure": "a calculated one from the Alexandria database"}, "ground_state": {"method": "r²SCAN", "program": "dft", "energy_above_hull_meV_per_atom": 89}, "notes_on_the_results": {"notes": ["No lower state came from starting with parallel or opposed spins. The first, coarse run had moments, which died in the relaxation."]}}